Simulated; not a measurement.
{"material": "Pnma PtSi(101) on P6₃/mcm Zr₅Al₃C(0001)", "family": "joints between two conductors", "design": {"substrate": "Zr5Al3C", "film": "PtSi", "fit": 1}, "method": "One abrupt interface between two stoichiometric slabs in vacuum, at 0 K, with the film strained to the substrate. Indices are on the axes of each space group's standard setting. Each crystal was relaxed beforehand in r²SCAN+rVV10 in VASP. The learned potential PET-MAD ranked its faces and endings, and with D3 chose the arrangement, and but for magnetic metals and some other magnets set the film's thinning and inner displacements and each slab's far face, which DFT holds as they are. r²SCAN+rVV10 in our DFT code (PAW, 480 eV, dipole correction) relaxed up to 6 Å on each side of the interface, and the same atoms of each slab alone, for up to three pairs of endings. The values are those of the pair with the highest work of separation less the cost of its two cuts, which is the potential's less what the bare slabs gain in DFT.", "check_against_measurements": {"summary": "The works were compared with published values for 30 pairs. The 6 pairs of solid elements, whose values rest on estimated surface energies, were 0.27 J/m² off (root mean square), but the 24 of a metal on a carbide, nitride or boride, mostly measured as liquid drops and then raised by 28% (the median by which the solid metals' calculated surface energies exceed their liquids' measured surface tensions), were 1.3 J/m² too high on average, and their differences hardly beat predicting none (1.15 against 1.26 J/m²). The work functions of 41 faces, nearly all of elements, were 0.31 eV off, and 0.11 eV too low on average. Works between other compounds, and the distance, are unchecked. About a fifth of the library was added after this comparison: most of its magnets, ordered alloys and semimetals, every crystal of over 24 atoms, and those with Pr, Nd or a noble gas.", "properties": {"work of separation": {"bar": "missed, with an error in a change of 1.18 J/m², against a bar of 0.45 and 1.44 for predicting no change", "least_change_taken_as_resolved": "1.45 J/m²"}, "contact potential": {"bar": "missed, with an error in a change of 0.41 eV, against a bar of 0.30 and 0.82 for predicting no change", "least_change_taken_as_resolved": "0.45 eV"}}}, "warnings": ["Nothing tests whether the two crystals would react, or whether this interface could be grown. Other faces, endings or oxygen contents can give very different values."], "substrate": {"formula": "Zr5Al3C", "space_group": "P6_3/mcm", "lattice_lengths_A": [8.297, 8.297, 5.617], "face": "(0001)", "cells_in_the_ending": 1, "outer_planes_before_relaxing": "Zr₃Al₃, Zr₂C at 1.4 Å, Zr₃Al₃ at 2.8 Å", "bare_work_function_eV": 4.24}, "film": {"formula": "PtSi", "space_group": "Pnma", "lattice_lengths_A": [5.611, 3.606, 5.932], "face": "(101)", "cells_in_the_ending": 1, "outer_planes_before_relaxing": "Pt₂Si, Si at 0.9 Å, Si at 1.7 Å, Pt₂Si at 2.5 Å", "note": "The lattice lengths are the unstrained crystal's, and the bare levels the strained film's.", "bare_work_function_eV": 5.08}, "fit": "4 cells of PtSi(101) on 2 of Zr₅Al₃C(0001), with [10-1] along [11-20], in 119.2 Å² and 186 atoms; the film is strained by +1.6% and −0.4% in the plane and −0.3% along its normal", "values": {"work_of_separation_J_per_m2": 3.52, "shortest_distance_across_A": 2.42, "contact_potential_eV": 0.84}, "standard_errors": {"work_of_separation_J_per_m2": 0.02, "contact_potential_eV": 0.61, "shortest_distance_across_A": 0.3}, "definitions": {"work_of_separation_J_per_m2": "The energy to part the interface into two relaxed slabs, with the film still strained.", "shortest_distance_across_A": "The shortest distance between an atom of the substrate and one of the film.", "contact_potential_eV": "The film's work function less the substrate's, on the bare faces that join.", "standard_errors": "Rough allowances for tied endings, a field in a slab, charge in r²SCAN's bands or a semimetal's gap on the k-mesh. They aren't statistical, and leave out the method's own error."}, "search": ["the learned potential PET-MAD, with D3's dispersion, relaxed 32 placings of 2 pairs of endings, and has a work of separation of 3.60 J/m² for this one", "Zr₅Al₃C ends, before relaxing and in one cell of its face, in Zr₃Al₃, Zr₂C at 1.4 Å, Zr₃Al₃ at 2.8 Å", "PtSi ends, before relaxing and in one cell of its face, in Pt₂Si, Si at 0.9 Å, Si at 1.7 Å, Pt₂Si at 2.5 Å"], "other_endings": ["in the same DFT with Zr₅Al₃C ending in Zr₂C, Zr₃Al₃ at 1.4 Å, Zr₂C at 2.8 Å, which ranks 0.03 J/m² behind: contact potential +2.06 eV and work of separation 3.47 J/m² (its joined cell's furthest atom, of Al, moved 0.60 Å)", "another pair of endings ties with the first, in this ranking or in the potential's alone, so its values could have come first"], "bonding": "shortest distance across 2.42 Å (Pt–Al, the film's atom first); contacts within 1.17 times their covalent radii and 0.7 Å of both atoms' shortest: Pt–Al 7.5 per nm² at 2.42–2.98 Å, Si–Al 0.8 per nm² at 2.71 Å, Pt–Zr 10.9 per nm² at 2.72–3.18 Å, Si–Zr 8.4 per nm² at 2.79–3.32 Å", "structure": {"cell_A": [[8.297, 0.0, 0.0], [0.0, 14.371, 0.0], [0.0, 0.0, 38.4]], "symbols": "Zr Zr C Zr Zr Zr Al Al Al Zr Zr C Zr Zr Zr Al Al Al Zr Zr C Zr Zr Zr Al Al Al Zr Zr C Zr Zr Zr Al Al Al Zr Zr C Zr Zr Zr Al Al Al Zr Zr C Zr Zr Zr Al Al Al Zr Zr C Zr Zr Zr Al Al Al Zr Zr C Zr Zr Zr Al Al Al Zr Zr C Zr Zr Zr Al Al Al Zr Zr C Zr Zr Zr Al Al Al Pt Pt Si Si Si Si Pt Pt Pt Pt Si Si Si Si Pt Pt Pt Pt Si Si Si Si Pt Pt Pt Pt Si Si Si Si Pt Pt Pt Pt Si Si Si Si Pt Pt Pt Pt Si Si Si Si Pt Pt Pt Pt Si Si Si Si Pt Pt Pt Pt Si Si Si Si Pt Pt Pt Pt Si Si Si Si Pt Pt Pt Pt Si Si Si Si Pt Pt Pt Pt Si Si Si Si Pt Pt Pt Pt Si Si Si Si Pt Pt", "substrate_atoms": 90, "positions_from_the_learned_potential_A": [[4.16, 2.41, 6.78], [8.28, 4.78, 6.78], [0.0, 14.37, 7.8], [5.18, 5.4, 8.22], [2.09, 7.19, 8.22], [1.03, 1.78, 8.22], [6.63, 2.89, 8.17], [7.49, 7.19, 8.14], [2.48, 4.29, 8.14], [0.0, 4.8, 9.5], [4.14, 2.39, 9.5], [0.0, 14.37, 9.34], [7.36, 1.62, 10.92], [6.02, 7.19, 10.91], [3.22, 5.57, 10.92], [5.82, 4.29, 10.93], [0.81, 7.19, 10.93], [1.67, 2.9, 10.93], [4.15, 2.4, 12.3], [8.3, 4.79, 12.3], [0.0, 0.0, 12.3], [5.08, 5.58, 13.71], [2.29, 7.19, 13.71], [0.93, 1.61, 13.71], [6.63, 2.88, 13.71], [7.47, 7.19, 13.71], [2.49, 4.31, 13.71], [8.29, 4.72, 15.09], [4.16, 2.4, 15.14], [8.27, 14.37, 15.13], [7.4, 1.63, 16.55], [5.98, 7.19, 16.57], [3.21, 5.57, 16.44], [5.8, 4.29, 16.55], [0.73, 7.19, 16.32], [1.72, 2.94, 16.64], [4.27, 2.52, 18.21], [8.14, 4.94, 18.01], [0.06, 14.37, 17.98], [4.9, 5.54, 19.3], [2.06, 7.18, 18.91], [1.13, 1.64, 19.19], [6.79, 2.97, 19.33], [7.24, 7.2, 19.37], [2.32, 4.31, 18.93], [0.02, 9.59, 6.78], [4.13, 11.97, 6.78], [4.15, 7.18, 7.8], [1.03, 12.58, 8.22], [6.24, 0.0, 8.22], [5.18, 8.97, 8.22], [2.48, 10.08, 8.17], [3.34, 0.0, 8.14], [6.62, 11.48, 8.14], [4.15, 11.98, 9.5], [8.29, 9.58, 9.5], [4.15, 7.18, 9.34], [3.22, 8.8, 10.92], [1.87, 0.0, 10.91], [7.36, 12.75, 10.92], [1.67, 11.47, 10.93], [4.95, 0.0, 10.93], [5.82, 10.08, 10.93], [8.3, 9.58, 12.3], [4.15, 11.98, 12.3], [4.15, 7.19, 12.3], [0.93, 12.76, 13.71], [6.44, 14.37, 13.71], [5.08, 8.79, 13.71], [2.49, 10.06, 13.71], [3.32, 14.37, 13.71], [6.63, 11.49, 13.71], [4.16, 11.97, 15.14], [8.29, 9.65, 15.09], [4.16, 7.19, 15.11], [3.21, 8.8, 16.45], [1.85, 14.37, 16.44], [7.4, 12.73, 16.55], [1.72, 11.43, 16.65], [4.98, 0.0, 16.59], [5.8, 10.08, 16.54], [8.14, 9.45, 18.01], [4.26, 11.85, 18.2], [4.08, 7.18, 17.94], [1.13, 12.74, 19.19], [6.48, 0.0, 19.2], [4.9, 8.83, 19.29], [2.32, 10.05, 18.96], [3.46, 14.37, 18.71], [6.8, 11.4, 19.34], [2.26, 10.8, 31.54], [6.49, 9.0, 31.51], [0.65, 9.0, 31.62], [4.09, 9.0, 31.01], [6.18, 10.79, 30.08], [1.38, 10.8, 29.4], [3.86, 10.79, 29.17], [8.08, 9.0, 29.13], [6.27, 10.8, 27.64], [2.16, 8.99, 27.59], [4.6, 9.0, 27.47], [8.06, 9.01, 26.77], [1.84, 10.78, 25.99], [5.3, 10.76, 25.32], [7.75, 10.81, 25.17], [3.63, 8.99, 25.12], [1.87, 10.74, 23.57], [6.01, 9.01, 23.54], [0.14, 9.01, 23.31], [3.64, 9.12, 22.67], [5.67, 10.86, 21.74], [0.8, 10.79, 21.18], [3.33, 10.93, 21.07], [7.39, 9.1, 21.05], [2.26, 0.02, 31.54], [6.49, 12.59, 31.51], [0.65, 12.59, 31.62], [4.09, 12.59, 31.01], [6.18, 0.02, 30.08], [1.38, 0.02, 29.4], [3.86, 0.02, 29.17], [8.08, 12.59, 29.13], [6.27, 0.02, 27.64], [2.16, 12.59, 27.59], [4.6, 12.59, 27.47], [8.06, 12.6, 26.77], [1.84, 0.01, 25.99], [5.29, 0.02, 25.33], [7.74, 0.03, 25.19], [3.61, 12.57, 25.16], [1.91, 0.01, 23.63], [5.96, 12.58, 23.66], [0.22, 12.58, 23.52], [3.62, 12.61, 22.73], [5.68, 0.02, 21.95], [0.84, 0.01, 21.43], [3.35, 0.02, 21.14], [7.46, 12.66, 21.39], [2.26, 3.61, 31.54], [6.49, 1.81, 31.51], [0.65, 1.82, 31.62], [4.09, 1.81, 31.01], [6.18, 3.61, 30.08], [1.38, 3.61, 29.4], [3.86, 3.61, 29.17], [8.08, 1.82, 29.13], [6.27, 3.61, 27.64], [2.16, 1.81, 27.59], [4.6, 1.81, 27.47], [8.06, 1.82, 26.77], [1.84, 3.6, 25.99], [5.3, 3.64, 25.32], [7.75, 3.63, 25.17], [3.61, 1.84, 25.16], [1.87, 3.65, 23.57], [5.96, 1.85, 23.65], [0.22, 1.83, 23.52], [3.62, 1.8, 22.72], [5.67, 3.55, 21.73], [0.8, 3.62, 21.15], [3.32, 3.51, 21.07], [7.47, 1.75, 21.39], [2.26, 7.2, 31.54], [6.49, 5.4, 31.51], [0.65, 5.41, 31.62], [4.09, 5.4, 31.01], [6.18, 7.2, 30.08], [1.38, 7.2, 29.4], [3.86, 7.2, 29.17], [8.08, 5.41, 29.13], [6.27, 7.21, 27.64], [2.16, 5.4, 27.59], [4.6, 5.41, 27.47], [8.06, 5.42, 26.77], [1.84, 7.19, 25.99], [5.3, 7.2, 25.29], [7.72, 7.22, 25.17], [3.63, 5.43, 25.12], [1.77, 7.19, 23.64], [6.01, 5.41, 23.53], [0.14, 5.38, 23.31], [3.63, 5.31, 22.67], [5.7, 7.21, 21.67], [0.76, 7.21, 21.37], [3.27, 7.22, 21.32], [7.4, 5.31, 21.06]], "relaxed_positions_A": [[4.16, 2.41, 6.78], [8.28, 4.78, 6.78], [0.0, 14.37, 7.8], [5.18, 5.4, 8.22], [2.09, 7.19, 8.22], [1.03, 1.78, 8.22], [6.63, 2.89, 8.17], [7.49, 7.19, 8.14], [2.48, 4.29, 8.14], [0.0, 4.8, 9.5], [4.14, 2.39, 9.5], [0.0, 14.37, 9.34], [7.36, 1.62, 10.92], [6.02, 7.19, 10.91], [3.22, 5.57, 10.92], [5.82, 4.29, 10.93], [0.81, 7.19, 10.93], [1.67, 2.9, 10.93], [4.15, 2.4, 12.3], [8.3, 4.79, 12.3], [0.0, 0.0, 12.3], [5.08, 5.58, 13.71], [2.29, 7.19, 13.71], [0.93, 1.61, 13.71], [6.63, 2.88, 13.71], [7.47, 7.19, 13.71], [2.49, 4.31, 13.71], [8.29, 4.7, 15.13], [4.15, 2.39, 15.16], [8.28, 14.37, 15.15], [7.38, 1.65, 16.53], [5.97, 7.19, 16.57], [3.18, 5.56, 16.44], [5.78, 4.31, 16.54], [0.72, 7.19, 16.32], [1.71, 2.94, 16.65], [4.27, 2.54, 18.19], [8.11, 4.94, 18.04], [0.06, 14.37, 18.01], [4.9, 5.56, 19.28], [2.05, 7.18, 18.95], [1.11, 1.64, 19.16], [6.79, 2.97, 19.38], [7.23, 7.19, 19.41], [2.3, 4.3, 18.97], [0.02, 9.59, 6.78], [4.13, 11.97, 6.78], [4.15, 7.18, 7.8], [1.03, 12.58, 8.22], [6.24, 0.0, 8.22], [5.18, 8.97, 8.22], [2.48, 10.08, 8.17], [3.34, 0.0, 8.14], [6.62, 11.48, 8.14], [4.15, 11.98, 9.5], [8.29, 9.58, 9.5], [4.15, 7.18, 9.34], [3.22, 8.8, 10.92], [1.87, 0.0, 10.91], [7.36, 12.75, 10.92], [1.67, 11.47, 10.93], [4.95, 0.0, 10.93], [5.82, 10.08, 10.93], [8.3, 9.58, 12.3], [4.15, 11.98, 12.3], [4.15, 7.19, 12.3], [0.93, 12.76, 13.71], [6.44, 14.37, 13.71], [5.08, 8.79, 13.71], [2.49, 10.06, 13.71], [3.32, 14.37, 13.71], [6.63, 11.49, 13.71], [4.14, 11.98, 15.16], [8.29, 9.67, 15.13], [4.15, 7.19, 15.12], [3.18, 8.81, 16.44], [1.88, 14.37, 16.44], [7.38, 12.72, 16.54], [1.71, 11.43, 16.66], [4.98, -0.0, 16.62], [5.78, 10.07, 16.54], [8.11, 9.44, 18.04], [4.27, 11.83, 18.19], [4.04, 7.19, 17.95], [1.11, 12.74, 19.17], [6.51, 0.01, 19.21], [4.9, 8.82, 19.28], [2.3, 10.06, 18.99], [3.49, 14.37, 18.8], [6.79, 11.4, 19.39], [2.3, 10.8, 31.59], [6.53, 9.0, 31.57], [0.68, 9.0, 31.68], [4.13, 9.0, 31.07], [6.22, 10.79, 30.14], [1.42, 10.8, 29.46], [3.89, 10.8, 29.23], [8.11, 9.0, 29.19], [6.31, 10.8, 27.7], [2.2, 8.99, 27.65], [4.63, 9.0, 27.53], [8.1, 9.01, 26.83], [1.88, 10.79, 26.05], [5.32, 10.77, 25.37], [7.76, 10.8, 25.23], [3.64, 8.98, 25.18], [1.87, 10.77, 23.66], [6.03, 9.02, 23.61], [0.17, 9.03, 23.37], [3.65, 9.08, 22.76], [5.67, 10.83, 21.8], [0.8, 10.77, 21.18], [3.31, 10.83, 21.16], [7.39, 9.08, 21.11], [2.3, 0.02, 31.59], [6.53, 12.59, 31.57], [0.68, 12.6, 31.68], [4.13, 12.59, 31.07], [6.22, 0.02, 30.14], [1.42, 0.02, 29.46], [3.89, 0.02, 29.23], [8.11, 12.59, 29.19], [6.31, 0.02, 27.7], [2.2, 12.59, 27.65], [4.63, 12.59, 27.53], [8.1, 12.6, 26.83], [1.88, 0.01, 26.05], [5.31, 0.02, 25.39], [7.74, 0.03, 25.25], [3.64, 12.57, 25.2], [1.91, 0.01, 23.71], [5.99, 12.58, 23.7], [0.22, 12.59, 23.56], [3.63, 12.58, 22.77], [5.68, 0.02, 21.99], [0.87, 0.01, 21.47], [3.34, 0.01, 21.22], [7.48, 12.66, 21.41], [2.3, 3.61, 31.59], [6.53, 1.81, 31.57], [0.68, 1.82, 31.68], [4.13, 1.81, 31.07], [6.22, 3.61, 30.14], [1.42, 3.61, 29.46], [3.89, 3.61, 29.23], [8.11, 1.82, 29.19], [6.31, 3.62, 27.7], [2.2, 1.81, 27.65], [4.63, 1.82, 27.53], [8.1, 1.83, 26.83], [1.88, 3.6, 26.05], [5.32, 3.64, 25.37], [7.76, 3.62, 25.23], [3.64, 1.83, 25.2], [1.87, 3.63, 23.66], [5.99, 1.83, 23.69], [0.22, 1.82, 23.56], [3.63, 1.83, 22.76], [5.68, 3.58, 21.8], [0.8, 3.63, 21.16], [3.3, 3.6, 21.17], [7.48, 1.73, 21.41], [2.3, 7.21, 31.59], [6.53, 5.41, 31.57], [0.68, 5.41, 31.68], [4.13, 5.41, 31.07], [6.22, 7.2, 30.14], [1.42, 7.2, 29.46], [3.89, 7.2, 29.23], [8.11, 5.41, 29.19], [6.31, 7.21, 27.7], [2.2, 5.4, 27.65], [4.63, 5.41, 27.53], [8.1, 5.42, 26.83], [1.88, 7.19, 26.05], [5.32, 7.2, 25.34], [7.73, 7.22, 25.23], [3.64, 5.42, 25.18], [1.79, 7.2, 23.69], [6.03, 5.4, 23.61], [0.17, 5.37, 23.36], [3.65, 5.34, 22.76], [5.72, 7.2, 21.74], [0.78, 7.21, 21.43], [3.31, 7.21, 21.36], [7.4, 5.32, 21.11]], "largest_force_eV_per_A": 0.028}, "run_times": ["structure search with the learned potential PET-MAD and D3 (186 atoms): 348 s on 16 vCPUs (AMD EPYC).", "r²SCAN+rVV10 relaxation of a slab in our DFT code, 5 runs (90 to 186 atoms): 53 to 582 s each on 16 vCPUs (AMD EPYC, Intel Xeon).", "r²SCAN+rVV10 single point of a slab in our DFT code, 5 runs (90 to 186 atoms): 33 to 391 s each on 16 vCPUs (AMD EPYC, Intel Xeon)."]}